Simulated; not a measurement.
{"formula": "NiSb2F8·6H2O", "space_group": "P2_1/c", "property": "band gap", "method": {"name": "HSE06, without phonons or spin–orbit coupling, but for the values that name the coupling", "program": "dft", "known_error": "In our tests on 44 magnetic insulators of 3d metals, HSE06 missed the measured gap, mostly an edge of absorption, by 0.7 eV on average, and was usually too wide."}, "notes": ["The least direct gap is taken within one spin.", "HSE06's band edges were sought on its k-mesh, at points where the ground state's bands lie at or near their edges, and where its own levels pointed to a narrower gap. So a place that symmetry doesn't fix is usually taken from those bands, and is only rough.", "Excitations within a partly filled d shell can absorb light far below this gap.", "That is with the moments along c, and is only an estimate, since a magnet's band edges may be other states in the two methods.", "Coordinates of k are in the reciprocal axes of the conventional cell.", "The remaining notes are on the crystal's structure and ground state.", "r²SCAN+U+rVV10 can choose the wrong magnetic order, or give one to a crystal that really has none."], "caution": "The crystal's structure or ground state is in some doubt; see the notes after the results.", "structure": {"cell": {"a": 4.841, "b": 17.904, "c": 7.407, "beta": 117.7}, "sites": [["Ni", "2a", 0, 0, 0], ["Sb", "4e", 0.3426, 0.2131, 0.4583], ["O", "4e", 0.051, 0.0692, 0.795], ["O", "4e", 0.1468, 0.5865, 0.3845], ["O", "4e", 0.4505, 0.0218, 0.2276], ["H", "4e", 0.1514, 0.5878, 0.8075], ["H", "4e", 0.1877, 0.113, 0.8364], ["H", "4e", 0.2621, 0.6275, 0.4757], ["H", "4e", 0.2882, 0.5664, 0.3347], ["H", "4e", 0.4327, 0.0548, 0.3286], ["H", "4e", 0.4497, 0.0235, 0.6965], ["F", "4e", 0.2092, 0.7178, 0.8704], ["F", "4e", 0.4159, 0.1809, 0.229], ["F", "4e", 0.435, 0.1843, 0.8594], ["F", "4e", 0.4513, 0.0969, 0.5311]], "relaxed_in": "r²SCAN+U+rVV10 (U = 2.4 eV on Ni)", "starting_structure": "a calculated one from the Materials Project"}, "values": {"band_gap_eV": 6.32, "gap_type": "between opposite spins", "valence_top_at": "Γ", "conduction_bottom_at": "zone-boundary point k = (0.5, 0, 0)", "least_direct_gap_eV": 6.38, "least_direct_gap_at": "near k = (0.39, 0.08, −0.64)", "band_gap_with_spin_orbit_eV": 6.31, "sizes_of_the_largest_moments_within_atomic_spheres_μB": {"Ni": 1.75}}, "ground_state": {"method": "r²SCAN+U+rVV10", "program": "dft", "energy_above_hull_meV_per_atom": 0, "band_gap_eV": 5.06, "band_gap_with_spin_orbit_eV": 5.05, "magnetic_order": "ferromagnetic", "kind_of_order_is_decided_in_this_method": false}, "notes_on_the_results": {"notes": ["The valence top is in the majority spin, and the conduction bottom in the other.", "The gap with spin–orbit coupling is HSE06's, less the 0.01 eV that the coupling takes from the gap in r²SCAN+U+rVV10 on this structure.", "The remaining notes are on the crystal's structure and ground state.", "The magnetic order is undecided, since the lowest states are too close to rank with confidence."]}, "run_times": {"this_property": ["HSE06 single point with band energies (58 atoms, 10 k-points, bands at 7 k-points, spin-polarised): 2.9 min on 16 vCPUs (Intel Xeon)."]}}